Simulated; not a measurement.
{"formula": "Gd4CoCd", "space_group": "F-43m", "property": "relaxed structure and formation energy", "method": {"name": "r²SCAN", "program": "dft", "known_error": "On magnetic metals in our tests, it missed measured formation enthalpies by 0.08 eV per atom and volumes by 2% on average. Its competing phases and elements may have used any of our builds. Put on one zero, their energies agreed within 0.13 meV per atom in nine of ten, but about one magnetic run in fifty ended in another state."}, "notes": ["A learned potential took the relaxation's first steps, and DFT finished it. No distortion of lower symmetry was looked for, except any that an order of spins or orbitals brings, so the crystal may be unstable against one.", "The hull is built from a list of measured and predicted phases of these elements, in the same method. Most of those were relaxed by a learned potential and then loosely by DFT, which in a few left the potential's cell as it was.", "In our tests the cohesive energies of 22 transition metals missed by 0.4 eV per atom on average, and a compound carries its elements' errors in proportion.", "The states at the Fermi level are averaged over about 0.1 eV.", "A label such as Gd1 counts that element's sites, in the structure's order.", "Our list of phases has no other structure of this formula, so none was compared.", "r²SCAN puts the magnetic metals Cr, Fe and Co too low in energy beside many of their compounds, so one that has been made can seem unstable, most of all where that element is among its competing phases. In our tests, the formation energies of CoSb, Co₂P, Zr₂Co, HfCo₂, FeGe, FeSi and Cr₃Si lay about 0.1 to 0.2 eV per atom above measured ones, but those of Pt's alloys with Cr or Fe (CrPt₃, FePt, FePt₃ and Fe₃Pt) lay about as far below.", "r²SCAN can give a metal moments that are too large, or that the real one lacks, and can choose the wrong order."], "caution": "Some of these results are doubtful; see the notes after them.", "structure": {"cell": {"a": 13.612}, "sites": [["Gd", "16e", 0.0963, 0.0963, 0.0963], ["Gd", "24f", 0.3123, 0, 0], ["Gd", "24g", 0.5598, 0.25, 0.25], ["Co", "16e", 0.8894, 0.8894, 0.8894], ["Cd", "16e", 0.3293, 0.3293, 0.3293]], "relaxed_in": "r²SCAN", "before_relaxation": {"source": "a calculated one from the Open Quantum Materials Database", "space_group": "F-43m", "cell": {"a": 13.521}, "sites": [["Gd", "16e", 0.0967, 0.0967, 0.0967], ["Gd", "24f", 0.3117, 0, 0], ["Gd", "24g", 0.5614, 0.25, 0.25], ["Co", "16e", 0.8911, 0.8911, 0.8911], ["Cd", "16e", 0.3303, 0.3303, 0.3303]]}}, "values": {"formation_energy_eV_per_atom": -0.167, "energy_above_hull_meV_per_atom": 0, "cohesive_energy_eV_per_atom": 3.81, "band_gap_eV": 0.0, "states_at_fermi_level_per_eV_per_atom": 0.66, "unenhanced_sommerfeld_coefficient_mJ_per_K2_per_mol_of_atoms": 1.55, "density_g_per_cm3": 8.43, "volume_Å3_per_atom": 26.27, "magnetic_order": "antiferromagnetic", "kind_of_order_is_decided_in_this_method": true, "net_moment_μB_per_formula_unit": 0.0, "dimensions_of_bonding": 3, "is_polar": false, "nearest_neighbours_Å": {"Gd–Co": 2.77, "Cd–Cd": 3.05, "Gd–Cd": 3.29}, "neighbours": {"Gd1": "3 Co at 2.83 Å, 9 Gd (3 at 3.48, 3 at 3.64 and 3 at 3.71 Å) and 3 Cd at 3.48 Å", "Gd2": "2 Cd at 3.29 Å, 2 Co at 3.47 Å and 10 Gd (2 at 3.48, 4 at 3.60 and 4 at 3.61 Å)", "Gd3": "2 Co at 2.77 Å (151° apart), 2 Cd at 3.49 Å and 10 Gd (4 at 3.60, 2 at 3.64 and 4 at 3.66 Å)", "Co": "9 Gd (3 at 2.77, 3 at 2.83 and 3 at 3.47 Å)", "Cd": "3 Cd at 3.05 Å and 9 Gd (3 at 3.29, 3 at 3.48 and 3 at 3.49 Å) [icosahedron]"}, "lowest_mixture_of_other_formulas": [{"formula": "Gd2Cd", "space_group": "I4/mmm", "share_of_atoms": 0.5, "formation_energy_eV_per_atom": -0.269, "structure_is_from": "Alexandria"}, {"formula": "Gd2Co3", "space_group": "Cmce", "share_of_atoms": 0.278, "formation_energy_eV_per_atom": -0.099, "structure_is_by_analogy": true}, {"formula": "Gd", "share_of_atoms": 0.222}], "energy_above_that_mixture_meV_per_atom": -5}, "notes_on_the_results": {"notes": ["The formation energy is relative to ferromagnetic hcp Gd, ferromagnetic fcc Co (lower in r²SCAN than its usual form) and hcp Cd.", "The relaxed crystal is itself among the listed phases, one built by analogy with a form of Tb₄CoCd.", "In its magnetic order, a distortion strains the crystal by up to 0.8% and shifts atoms by up to 0.05 Å, which is averaged out in the structure that is given."]}, "run_times": {"relaxation_and_ground_state": ["The learned potential PET-OMat, first guess at the structure, which DFT may not use (24 atoms): 7 s on 4 vCPUs (AMD EPYC).", "r²SCAN single point, 9 runs (24 atoms, spin-polarised): from 1.8 min (16 k-points) to 89 min (4×4×4 k-mesh, light settings) on 4 vCPUs, summing to 4.4 h.", "r²SCAN single point, 30 runs (24 atoms, 4×4×4 k-mesh, spin-polarised, light settings): 95 s to 13 min each on 16 vCPUs, summing to 2.7 h.", "r²SCAN single point, 7 runs (24 atoms, 4×4×4 k-mesh, spin-polarised, light settings): 6.4 to 25 min each on 32 vCPUs, summing to 87 min.", "r²SCAN single point, 4 runs (24 atoms, 4×4×4 k-mesh, spin-polarised, light settings): 33 s to 2.1 min each on one H100 GPU, summing to 4.7 min.", "r²SCAN relaxation, 2 runs (24 atoms, 4×4×4 k-mesh, spin-polarised, 5 steps): 47 s to 2.8 min each on 16 vCPUs.", "r²SCAN relaxation (48 atoms, 32 k-points, spin-polarised, 5 steps): 8 s on one H100 GPU.", "r²SCAN single point, 12 runs (24 atoms, spin-polarised): from 84 s to 8.5 min (both of those: 4×4×4 k-mesh, light settings) on 4 vCPUs, summing to 38 min.", "r²SCAN single point, 19 runs (spin-polarised): from 25 s (24 atoms, 4×4×4 k-mesh, light settings) to 2.9 min (24 atoms, 6×6×6 k-mesh) on 16 vCPUs, summing to 26 min.", "r²SCAN single point, 3 runs (spin-polarised): from 5 s (48 atoms, 32 k-points, light settings) to 8 s (48 atoms, 108 k-points) on one H100 GPU, summing to 18 s.", "r²SCAN single point with band energies (48 atoms, 108 k-points, bands at 39 k-points, spin-polarised): 16 s on one H100 GPU.", "Together these used 118 vCPU-hours and 5.4 min of an H100."]}}